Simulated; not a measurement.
{"formula": "CaSb2O4", "space_group": "C2/m", "property": "Seebeck coefficient against doping and temperature", "of": {"carriers": "electrons"}, "method": {"name": "Boltzmann equation at a constant relaxation time, on r²SCAN's bands with spin–orbit coupling and without rVV10", "program": "The DFT code and BoltzTraP2 26.3.1", "known_error": "In our only tests with gaps over 1 eV in r²SCAN, on three oxides and TiCoSb, whose gaps reach 2.2 eV, it fell short of all 14 measured coefficients, typically by a third. Our checks add no k-points between the lines that a note describes, so a value can occasionally be off by several times what they show, above all where many bands cross near an edge, as in a supercell."}, "notes": ["Each mass is that of one parabolic band with as many electrons and the same conductivity or Seebeck coefficient.", "While one sign of carrier conducts, the coefficient depends on how the relaxation time changes with energy, and not on its length. The second set of values has scattering in proportion to the density of states, which in doped crystals missed measurements by more, nearly always falling short, and sometimes had the wrong sign.", "Doping only moves the Fermi level in the static crystal's bands, which is crude at 10²¹ per cm³. Phonon drag and polarons are left out, and whether the crystal can be so doped or so heated isn't calculated.", "The remaining notes are on the crystal's structure and ground state.", "The gap in r²SCAN+rVV10 is typically 20 to 30% too narrow, by our tests."], "caution": "Some of these results are doubtful; see the notes after them.", "values": {"net_doping_per_cm3": [1e+18, 1e+19, 1e+20, 1e+21], "seebeck_coefficient_microvolt_per_K": {"300 K": [-582, -384, -196, -72], "600 K": [-686, -488, -294, -133], "900 K": [-752, -553, -357, -179]}, "seebeck_coefficient_with_scattering_by_density_of_states_microvolt_per_K": {"300 K": [-528, -331, -147, -7], "600 K": [-618, -420, -226, -64], "900 K": [-682, -484, -288, -120]}, "seebeck_coefficient_by_axis_microvolt_per_K": {"best conducting": {"300 K": [-600, -403, -213, -81], "600 K": [-708, -510, -315, -150], "900 K": [-772, -574, -378, -195]}, "second": {"300 K": [-565, -368, -178, -55], "600 K": [-656, -458, -264, -95], "900 K": [-712, -514, -318, -138]}, "third": {"300 K": [-532, -334, -141, -30], "600 K": [-619, -421, -227, -77], "900 K": [-684, -486, -290, -122]}}, "conductivity_over_relaxation_time_1e18_per_ohm_m_s": {"300 K": [0.026, 0.25, 2.4, 17], "600 K": [0.02, 0.19, 1.9, 15], "900 K": [0.016, 0.16, 1.6, 14]}, "conductivity_over_relaxation_time_by_axis_1e18_per_ohm_m_s": {"best conducting": {"300 K": [0.039, 0.39, 3.9, 33], "600 K": [0.035, 0.35, 3.5, 32], "900 K": [0.032, 0.32, 3.2, 30]}, "second": {"300 K": [0.034, 0.33, 3.0, 17], "600 K": [0.022, 0.21, 2.0, 14], "900 K": [0.015, 0.15, 1.5, 11]}, "third": {"300 K": [0.0036, 0.036, 0.29, 0.85], "600 K": [0.0017, 0.017, 0.15, 0.75], "900 K": [0.001, 0.01, 0.097, 0.63]}}, "fermi_level_above_the_conduction_band_bottom_eV": {"300 K": [-0.11, -0.05, 0.02, 0.14], "600 K": [-0.29, -0.17, -0.05, 0.11], "900 K": [-0.49, -0.31, -0.13, 0.08]}, "conductivity_mass_in_electron_masses": {"300 K": [1.1, 1.1, 1.2, 1.7], "600 K": [1.4, 1.4, 1.5, 1.8], "900 K": [1.7, 1.7, 1.8, 2.0]}, "seebeck_mass_in_electron_masses": {"300 K": [2.0, 2.0, 2.0, 2.5], "600 K": [2.2, 2.2, 2.3, 2.6], "900 K": [2.5, 2.5, 2.5, 2.7]}, "highest_power_factor_over_relaxation_time_1e10_W_per_m_K2_s": {"300 K": 9.6, "600 K": 27, "900 K": 45}, "doping_at_that_power_factor_per_cm3": {"300 K": 2e+20, "600 K": 1e+21, "900 K": 1e+21}, "seebeck_coefficient_at_that_power_factor_microvolt_per_K": {"300 K": -154, "600 K": -133, "900 K": -179}, "gap_of_these_bands_eV": 3.06}, "structure": {"cell": {"a": 18.975, "b": 4.083, "c": 5.958, "beta": 96.84}, "sites": [["Ca", "4i", 0.2413, 0, 0.2537], ["Sb", "4i", 0.0986, 0, 0.8411], ["Sb", "4i", 0.4127, 0, 0.708], ["O", "4i", 0.1007, 0, 0.1866], ["O", "4i", 0.2, 0, 0.8623], ["O", "4i", 0.3137, 0, 0.5929], ["O", "4i", 0.4046, 0, 0.0474]], "relaxed_in": "r²SCAN+rVV10", "starting_structure": "a guess, made by putting other elements into another crystal's structure, and relaxing or resizing it with learned potentials"}, "ground_state": {"method": "r²SCAN+rVV10", "program": "dft", "energy_above_hull_meV_per_atom": 16, "magnetic_order": "none"}, "notes_on_the_results": {"notes": ["The bands have a gap of 3.06 eV, against a gap of 3.08 eV without spin–orbit coupling.", "Within 0.3 eV of their bottom, the conduction bands have minima at a point near k = (0, 0.42, 0.5) (2 valleys), at the zone-boundary point k = (0, 0, 0.5) (one valley, 0.12 eV higher), at the zone-boundary point k = (0.5, 0.5, −0.5) (one valley, 0.14 eV higher) and at a point near k = (1, 0.13, −0.5) (2 valleys, 0.27 eV higher). Here k is in the reciprocal axes of the conventional cell. Valleys with a barrier of under 15 meV between them count as one. Where two bands cross, the interpolation can make the crossing look like a valley.", "The sums count the calculated bands' states within 1.2 eV of the band edges, with BoltzTraP2's limit on the Fermi function's argument (fd._FD_XMAX) set to 60. For the second set, our script finds the mean squared velocity at each energy in bins of 0.005 meV, on up to eight randomly shifted k-meshes.", "BoltzTraP2 interpolated the bands from 622 k-points that symmetry leaves distinct, and misses further points near the edges by about 1 meV. The crystal's lattice planes lie up to 9.4 Å apart, so each k-point near a band edge was put on a line of 16 across the zone, at right angles to those planes. As a check, the sums were repeated with lines of half as many, and with a Fourier series that is smoother from one line to the next, each time with other random shifts. That changes the given tables of Seebeck coefficients and conductivities by 1% or less, with a coefficient's size taken as at least 86 μV/K and at most 500.", "The values without an axis are for grains of all orientations side by side. In so low a symmetry the axes are the conductivity's principal ones, which are found anew at each doping and temperature. It can conduct under 5% as well along the third as it does at best, so the coefficient there is of little use.", "The highest power factor is sought among the dopings of 10¹⁷ to 10²¹ per cm³ that give the coefficient the carriers' own sign, and leave the Fermi level within 0.5 eV of the gap. At 600 and 900 K it is still rising at one of those limits.", "The remaining notes are on the crystal's structure and ground state.", "Learned potentials relaxed some other structures of this formula and put them higher, and DFT didn't calculate them, so one may still be lower."]}, "run_times": {"this_property": ["r²SCAN single point (14 atoms, 48 k-points): 12 s on 4 vCPUs (AMD EPYC).", "r²SCAN single point (14 atoms, 200 k-points): 8 s on 16 vCPUs (AMD EPYC).", "r²SCAN single point with band energies (14 atoms, 48 k-points, bands at 94 k-points): 10 s on 16 vCPUs (AMD EPYC).", "r²SCAN single point with band energies, 2 runs (14 atoms, 48 k-points): 16 s (bands at 35 k-points) and 18 s (bands at 45 k-points) on 4 vCPUs (AMD EPYC).", "r²SCAN+SOC single point with band energies, 2 runs (14 atoms, 48 k-points): 27 s (bands at 58 k-points) and 68 s (bands at 254 k-points) on 16 vCPUs.", "r²SCAN+SOC single point with band energies, 2 runs (14 atoms, 48 k-points, bands at 178 k-points): 56 s to 2.9 min each on 16 vCPUs (Intel Xeon).", "BoltzTraP2, band interpolation and Boltzmann transport, 3 runs (14 atoms, 8 bands): from 14 s (316 irreducible k-points) to 21 s (622 irreducible k-points) on 4 vCPUs (AMD EPYC), summing to 55 s.", "BoltzTraP2, band interpolation and search for valleys (14 atoms, 8 bands, 272 irreducible k-points): 2 s on 4 vCPUs (AMD EPYC).", "Together these used 98 vCPU-minutes."]}}